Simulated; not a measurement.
{"formula": "Sc4CuAu2Ga", "space_group": "R-3m", "property": "optical response and colour of a metal", "method": {"name": "r²SCAN", "program": "dft", "known_error": "In our tests on 21 metals, its reflectance near 633 nm missed the measured one by 4 percentage points in the median, but by 19 to 28 in copper, TiN and AuAl₂, and in an earlier test by 38 in VN."}, "notes": ["The spectrum is that of independent particles, without local fields or spin–orbit coupling. The free electrons' damping isn't calculated, but taken as 0.1 eV. The transitions between bands are smeared by 0.1 eV, and their lifetimes, which would smooth peaks and dips, are left out.", "A reflectance is a flat surface's at normal incidence, and the colour is that of its mirror reflection in daylight. They and ε are means over polarisations. The film is free-standing and has that mean ε, and the sunlight is AM1.5G. The sphere is far smaller than the wavelength, and a value for a range is a mean over photon energy. The dip is the lowest clear local minimum from 390 to 750 nm, and its place is only rough.", "r²SCAN puts the filled d bands of Au too high, so any transitions from them begin too low, in a true metal by some tenths of an eV.", "The lowest plasmon is taken as the first energy at which ε₁ rises through zero with an ε₂ under 2, or under 5 if that zero is sharp. The strongest peak of energy loss can lie far higher. Over 8 eV ε₁ often grazes zero, so the plasmon can be many eV wide, and another zero could have counted. Its energy hasn't been tested against measurement."], "structure": {"cell": {"a": 4.729, "c": 23.178}, "sites": [["Sc", "6c", 0, 0, 0.1228], ["Sc", "6c", 0, 0, 0.373], ["Cu", "3a", 0, 0, 0], ["Au", "6c", 0, 0, 0.2497], ["Ga", "3b", 0, 0, 0.5]], "relaxed_in": "r²SCAN", "starting_structure": "a calculated one from the Alexandria database"}, "values": {"unscreened_plasma_energy_of_free_electrons_eV": 4.65, "least_unscreened_plasma_energy_over_polarisations_eV": 4.55, "polarisation_of_plasmon_and_onset": "none, as they are those of the mean ε", "lowest_plasmon_eV": 12.82, "interband_onset_eV": null, "reflectance_percent": {"450 nm": 41, "550 nm": 39, "633 nm": 38, "650 nm": 37}, "permittivity_at_633_nm": {"ε1": 3.0, "ε2": 10}, "dip_in_reflectance": {"wavelength_nm": 670, "reflectance_percent": 37}, "interband_ε2": {"0.5 eV": 48, "0.75 eV": 13, "1 eV": 8.1, "1.25 eV": 9.2, "1.5 eV": 8.6, "2 eV": 9.9, "3 eV": 10, "5 eV": 8.3}, "colour_CIELAB": {"L*": 69, "a*": 0, "b*": -2, "C*": 2}, "sunlight_absorbed_by_an_opaque_piece_percent": 47, "daylight_through_a_10_nm_film_percent": 39, "width_of_hyperbolic_range_eV": 0.0, "absorption_of_a_small_sphere_in_water_um2_per_um3": {"400 to 700 nm": 18, "700 to 1350 nm": 12}, "mean_interband_ε2_from_800_to_2500_nm": 13}, "ground_state": {"method": "r²SCAN", "program": "dft", "energy_above_hull_meV_per_atom": 36, "magnetic_order": "none"}, "notes_on_the_results": {"notes": ["The free electrons' plasma energy is 4.65 eV (4.7 across c and 4.5 along c). The mean ε₁ first rises through zero at 1.68 eV, but with an ε₂ of 8.7 that is too damped to count as a plasmon. The lowest zero that is sharp, or has little loss, is the plasmon at 12.82 eV.", "Up to 8 eV, the mean ε₂ of the transitions between bands has local peaks of 12 at 2.8 eV, 11 at 3.8 eV and 10 at 5.7 eV. It is already over 1 at 0.3 eV, the lowest energy that is looked at, so no onset is given. A clear window, in which it stays under 1 just above the plasmon, is looked for only where the plasmon lies under 5 eV.", "Between 0.5 and 5 eV, a small sphere of it in water absorbs with its most prominent peak at 1.60 eV, where its cross-section for each volume is 18 μm² per μm³ and ε is −1.8 + 8.7i for the polarisation that absorbs most. By 5 eV that cross-section has risen further, to 50. The sphere's plasmon needs ε₁ near −3.5 and a small ε₂.", "From 5.47 eV to 5.66 eV, ε₁ is negative for one polarisation and positive for another, and that is the widest of several such stretches. But to count as hyperbolic it has to be larger in size than ε₂ in both, and no such range is 0.05 eV wide. Within that stretch it comes nearest at 5.50 eV, where ε is 0.36 + 10i across c and −0.45 + 11i along c."]}, "run_times": {"this_property": ["r²SCAN single point with independent-particle optics (8 atoms, 500 k-points, 122 bands, k·p interpolation between the k-points): 89 s on 4 vCPUs (AMD EPYC)."]}}